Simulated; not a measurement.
{"formula": "Sc4SiSb", "space_group": "C2/c", "property": "magnetic ground state among collinear orders", "method": {"name": "r²SCAN", "program": "dft", "known_error": "On metals with no moment on V to Ni or in an f shell in our tests, it told rightly whether a magnet has a net moment or is an antiferromagnet in 4 of 7, gave moments to 7 of 18 that have no magnetic order, and made weak magnets' moments several times too large. Its competing phases and elements may have used any of our builds. Put on one zero, their energies agreed within 0.13 meV per atom in nine of ten, but about one magnetic run in fifty ended in another state."}, "notes": ["The moments are spins alone, and a site's is that within a sphere whose radius is about 0.4 of its atom's shortest bond.", "A label such as Sc1 counts that element's sites, in the structure's order.", "The values with spin–orbit coupling rest on a further run, with no atom moved and the spins started along c. All the others leave it out."], "caution": "Some of these results are doubtful; see the notes after them.", "structure": {"cell": {"a": 8.081, "b": 12.568, "c": 5.586, "beta": 112.82}, "sites": [["Sc", "8f", 0.1058, 0.1809, 0.0639], ["Sc", "8f", 0.2077, 0.4157, 0.3451], ["Si", "4e", 0, 0.9991, 0.25], ["Sb", "4e", 0, 0.6196, 0.25]], "relaxed_in": "r²SCAN", "starting_structure": "a calculated one from the Alexandria database"}, "values": {"magnetic_order": "ferromagnetic", "kind_of_order_is_decided_in_this_method": false, "net_moment_μB_per_formula_unit": 2.56, "magnetisation_T": 0.23, "site_moments_μB": {"Sc1": 0.31, "Sc2": 0.39, "Si": -0.04, "Sb": -0.04}, "spin_polarisation_at_fermi_level_percent": -5, "with_spin_orbit": {"sizes_of_spin_moments_μB": {"Sc": 0.35}, "net_spin_moment_μB_per_formula_unit": 2.58}, "without_it_on_the_same_k_points": {"sizes_of_spin_moments_μB": {"Sc": 0.35}, "net_spin_moment_μB_per_formula_unit": 2.57}, "list_of_orders": [{"order": "parallel spins", "energy_meV_per_magnetic_atom": 0}, {"order": "spins opposed in none of the Sc2–Sc2 pairs at 3.51 Å and all at 4.46 Å (0.4 μB on only half of the Sc)", "energy_meV_per_magnetic_atom": 1.9}, {"order": "spins opposed in half of the Sc2–Sc2 pairs at 3.51 Å and half at 4.46 Å (0.2 μB on only half of the Sc)", "energy_meV_per_magnetic_atom": 3.9}, {"order": "spins opposed in all of the Sc2–Sc2 pairs at 3.51 Å and none at 4.46 Å (0.2 μB on only half of the Sc)", "energy_meV_per_magnetic_atom": 6.1}]}, "ground_state": {"method": "r²SCAN", "program": "dft", "energy_above_hull_meV_per_atom": 111}, "notes_on_the_results": {"notes": ["By their coarse meshes of k-points, the list's energies can be several meV off.", "The polarisation is averaged over about 0.1 eV, and is negative since it favours the minority spin.", "The magnetic order is undecided, since the lowest states are too close to rank with confidence. One of them has opposed spins and no net moment, and the values are for another. DFT often gives a metal weak moments that the real one lacks, so this one's may not be real.", "This is the lowest state found from 18 collinear starts. The list's distances and energies, per Sc, are from rougher runs with fewer k-points, on the structure relaxed from parallel spins. With the two compared states relaxed and with the full k-points, the best other state lies 1.6 meV per Sc higher. The list leaves out further states, from +11.0 up."]}}